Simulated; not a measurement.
{"formula": "Au3Ge4", "space_group": "C2/m", "property": "electric field gradients and quadrupole couplings", "method": {"name": "r²SCAN", "program": "dft", "known_error": "These runs use's own PAW data, which differ from the ground state's."}, "notes": ["The gradients are for atoms at rest. Vzz is the tensor's principal value of largest size. A coupling is the size of eQVzz/h, for the isotope's tabulated quadrupole moment Q (Stone, IAEA, INDC(NDS)-0833, 2021). A site's number counts its element's sites in the structure's order.", "Spin–orbit coupling is left out, which can move the gradients at and beside Au. In our tests it moved some heavy elements' by next to nothing, and Bi's in Bi₂Se₃ by over half."], "caution": "Some of these results are doubtful; see the notes after them.", "structure": {"cell": {"a": 7.831, "b": 3.956, "c": 9.823, "beta": 112.77}, "sites": [["Au", "2a", 0, 0, 0], ["Au", "4i", 0.0245, 0, 0.3083], ["Ge", "4i", 0.2371, 0, 0.597], ["Ge", "4i", 0.3635, 0, 0.1172]], "relaxed_in": "r²SCAN", "starting_structure": "a calculated one from the Alexandria database"}, "values": {"sites": {"Au1": {"Vzz_1e21_V_per_m2": -14.0, "asymmetry": 0.29, "Vzz_axis": "at 12° to its shortest bond (to Ge)", "isotope": "197Au", "quadrupole_coupling_size_MHz": 185, "highest_NQR_line_MHz": 93.9}, "Au2": {"Vzz_1e21_V_per_m2": -4.33, "asymmetry": 0.73, "Vzz_axis": "at 58° to its shortest bond (to Ge)", "isotope": "197Au", "quadrupole_coupling_size_MHz": 57.3, "highest_NQR_line_MHz": 31.1}, "Ge1": {"Vzz_1e21_V_per_m2": 3.66, "asymmetry": 0.41, "isotope": "73Ge", "quadrupole_coupling_size_MHz": 17.3, "highest_NQR_line_MHz": 2.85}, "Ge2": {"Vzz_1e21_V_per_m2": 4.73, "asymmetry": 0.6, "isotope": "73Ge", "quadrupole_coupling_size_MHz": 22.4, "highest_NQR_line_MHz": 3.63}}}, "ground_state": {"method": "r²SCAN", "program": "dft", "energy_above_hull_meV_per_atom": 133, "magnetic_order": "none"}, "notes_on_the_results": {"notes": ["By Löwdin's projections in the DFT code, Au1's d orbitals hold 9.52 electrons, and dxy + dx²−y² − (dxz + dyz)/2 − dz² is +0.06, with z along the axis of Vzz; Au2's d orbitals hold 9.53 electrons, and dxy + dx²−y² − (dxz + dyz)/2 − dz² is +0.04, with z along the axis of Vzz. These counts move charge from anions to cations, so they compare only between sites with like neighbours, and to about 0.03 electron. A positive imbalance makes Vzz more positive, but uneven p orbitals, which aren't counted, often outweigh it.", "The gradient at Au1 and Au2 is less sure than the known error says. Those of linear gold(I) were 11 to 38% too small, and those of square-planar gold(III) up to 1.9 mm/s off, most of all where the measured one is near zero.", "At Ge1 and Ge2, a coarser mesh of k-points may change the gradient by up to a quarter, or by 0.04 × 10²¹ V/m² where it is small."]}, "run_times": {"this_property": ["r²SCAN single point with electric field gradients (7 atoms, 3,240 k-points): 83 s on 16 vCPUs (Intel Xeon).", "r²SCAN single point with electric field gradients on a coarser k-mesh as a check (7 atoms, 1,536 k-points): 2.2 min on 4 vCPUs (Intel Xeon).", "r²SCAN single point (7 atoms, 735 k-points): 11 s on 16 vCPUs (AMD EPYC).", "Together these used 34 vCPU-minutes."]}}